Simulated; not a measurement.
{"formula": "LaAu4Zn2Al", "space_group": "R-3m", "property": "plasma frequency and Fermi velocity", "method": {"name": "r²SCAN", "program": "The DFT code and BoltzTraP2 26.3.1", "known_error": "In our tests on 28 metals, its plasma frequencies missed the measured ones by 13% in the median and were mostly too high, most of all in the magnets Fe and FeSn, at 1.7 and 2.6 times the measured."}, "notes": ["BoltzTraP2 interpolated the bands from 144 irreducible k-points. The sums over the Fermi surface are at 300 K, without spin–orbit coupling. The plasma frequency is Drude's, unscreened. All electrons are taken to have one mean free path λ, which isn't calculated. Correlations that make electrons heavier are left out."], "values": {"plasma_frequency_eV": 5.37, "rms_fermi_velocity_1e5_m_per_s": 8.14, "resistivity_times_mean_free_path_1e-16_ohm_m2": 14.8, "lowest_plasma_frequency_eV": 3.64, "highest_plasma_frequency_eV": 6.05, "resistivity_times_mean_free_path_along_best_axis_1e-16_ohm_m2": 12.1, "resistivity_times_mean_free_path_along_worst_axis_1e-16_ohm_m2": 26.7}, "structure": {"cell": {"a": 4.425, "c": 27.164}, "sites": [["La", "3a", 0, 0, 0], ["Au", "6c", 0, 0, 0.1353], ["Au", "6c", 0, 0, 0.4018], ["Zn", "6c", 0, 0, 0.2422], ["Al", "3b", 0, 0, 0.5]], "relaxed_in": "r²SCAN", "starting_structure": "a calculated one from the Alexandria database"}, "ground_state": {"method": "r²SCAN", "program": "dft", "energy_above_hull_meV_per_atom": 69, "magnetic_order": "none"}, "notes_on_the_results": {"notes": ["The plasma frequency is 6.05 eV in the ab plane and 3.64 along c, with a root mean square of 5.37. On their own k-mesh, these sums have 0.32 states per eV and atom at the Fermi level.", "The resistivity times λ is 12.1 × 10⁻¹⁶ Ω m² in the ab plane and 26.7 along c, with a harmonic mean of 14.8."]}, "run_times": {"this_property": ["r²SCAN single point with band energies (8 atoms, 392 k-points, bands at 66 k-points): 17 s on 4 vCPUs (AMD EPYC).", "r²SCAN single point with band energies, 2 runs (8 atoms, 392 k-points): 11 s (bands at 144 k-points) and 14 s (bands at 320 k-points) on 16 vCPUs (AMD EPYC).", "BoltzTraP2, band interpolation and Boltzmann transport, 2 runs (8 atoms, 7 bands): 10 s (144 irreducible k-points) and 11 s (66 irreducible k-points) on 4 vCPUs (AMD EPYC).", "Together these used 9.2 vCPU-minutes."]}}